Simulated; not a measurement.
{"formula": "Zn2SeS", "space_group": "P-4m2", "property": "point defect", "of": {"defect": "N on S's site"}, "method": {"name": "r²SCAN supercell at one k-point, searched from several starting structures in PBEsol, corrected for its size, and set against HSE06's band edges", "program": "VASP 6.6.1, with our DFT code for the band edges and the permittivity, and pydefect 0.10.1 for the correction", "known_error": "Twenty-four acceptors' levels were 0.26 eV from measured ones on average, and mostly too deep; formation energies were 0.5 eV off for Schottky and Frenkel pairs, nearly all in halides, and a like calculation of neutral oxygen vacancies was 0.8 eV off."}, "notes": ["N₂ is taken as no richer than at 1000 K and 1 bar, and all else is at 0 K.", "The remaining notes are on the crystal's structure and ground state.", "The gap in r²SCAN is typically 20 to 30% too narrow, by our tests."], "caution": "Some of these results are doubtful; see the notes after them.", "values": {"host_band_gap_eV": 2.76, "stable_charges": [0, -1], "transition_levels": [{"charges": "0/-1", "above_valence_band_eV": 0.1, "below_conduction_band_eV": 2.66, "kind": "shallow acceptor"}], "formation_energy_with_fermi_level_at_valence_band_top_eV": {"+1": 3.12, "0": 2.9, "-1": 3.0}, "formation_energy_with_fermi_level_in_mid_gap_eV": 1.62, "growth_for_these_energies": {"favours_the_defect": "most", "chemical_potentials_from_elements_at_0_K_eV": {"N": -1.03, "S": -1.96}, "in_equilibrium_with": ["the phases into which the crystal would decompose, in its place", "N₂ gas at 1000 K and 1 bar", "elemental Zn", "solid ZnS from the Materials Project"]}}, "structure": {"cell": {"a": 3.909, "c": 5.527}, "sites": [["Zn", "2g", 0, 0.5, 0.2629], ["Se", "1a", 0, 0, 0], ["S", "1c", 0.5, 0.5, 0.5]], "relaxed_in": "r²SCAN", "starting_structure": "a calculated one from the Materials Project"}, "ground_state": {"method": "r²SCAN", "program": "our DFT code", "energy_above_hull_meV_per_atom": 10, "magnetic_order": "none"}, "notes_on_the_results": {"notes": ["Charges from +3 to −1 were calculated, in a supercell of 48 atoms whose images lie 10.3 Å apart. There, at one mean-value k-point, away from Γ, VASP relaxed 16 defect structures with PBEsol, and then, with r²SCAN, the best at each charge that the defect held. A relaxation stops, often at its first step in the second functional, once it is predicted to gain under 4 meV more in the first or 8 meV in the second, and that gain is counted. One that runs out of steps may have up to 50 meV left. The size correction (after Kumagai and Oba) uses a static permittivity of 9.0.", "Aligned by the mean electrostatic potential, HSE06's valence-band top lies 0.38 eV below r²SCAN's, and its conduction-band bottom 0.21 eV above r²SCAN's, whose gap is 2.17 eV with the supercell's settings. Unless it is said below, a deep level stays put while those edges move, so its depth changes by that edge's shift.", "The level (0/−1) is shallow: no deeper state of its hole was found by a search that began in PBEsol, and a hydrogen-like model with a calculated band mass of 0.59 free-electron masses binds it by roughly 0.098 eV. No positive state was found to be stable in the gap (though the crossing (+1/−1) lies only 0.06 eV inside the valence band).", "At a charge of −1, it has 4 Zn at 1.97 Å, where S had 4 Zn at 2.35 Å.", "At a charge of +1 it or the atoms near it can rearrange, but the best such structure that was found misses being stable by 0.22 eV where it comes nearest: it has 1 S at 1.83 Å and 3 Zn at 2.00 to 2.04 Å, where S had 4 Zn at 2.35 Å (of which 1 Zn is now 4.19 Å away), and lies 1.2 Å off the site, and one S atom has moved 1.0 Å towards the defect's site.", "These energies put the crystal 10 meV per atom above its competing phases of other formulas, which is within the functional's error, so it is taken as level with them, which narrows the chemical potentials' range or fixes them.", "With the Fermi level at the valence-band top, the formation energy is 4.44 eV at a charge of +3 and 3.24 eV at +2. By these runs those charges are never stable, and in a larger cell the defect may not keep them.", "Only the nearest neighbours are listed, so longer bonds may be left out. HSE06 often makes so wide a gap too narrow, by a few tenths of an eV or, in the widest, by over 2 eV, so levels may lie further from one edge or both than is given, and one just inside the true gap may be missed. The edges' error also passes into the formation energies of charged states, and of those with a shallow or localised carrier."]}, "run_times": {"this_property": ["Our DFT code, r²SCAN single point (4 atoms, 96 k-points): 10 s on 4 vCPUs (AMD EPYC 7R43).", "Our DFT code, HSE06 single point (4 atoms, 108 k-points): 9 s on 16 vCPUs (Intel Xeon).", "Our DFT code, r²SCAN single point with band energies (4 atoms, 216 k-points, bands at 4 k-points): 4 s on 4 vCPUs (AMD EPYC 9R45).", "Our DFT code, r²SCAN DFPT Γ-point phonons, permittivity and Born charges with their ground state (4 atoms, 245 k-points, further k-points of its own for the field's response): 20 s on 4 vCPUs (AMD EPYC 9R45).", "pydefect, finite-size charge corrections, 17 runs: 2 to 3 s each on 4 vCPUs, summing to 39 s.", "Its runs, timed or not, include those on the perfect crystal, and any on an element, but not those behind its hull of competing phases."]}}